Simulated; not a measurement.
{"formula": "Pb2UF8", "space_group": "I4/mmm", "property": "orbital make-up of the electronic states", "method": {"name": "r²SCAN+U (U = 1 eV on uranium), with Löwdin's projections of the states", "program": "dft", "known_error": "We haven't tested it with a U on an f shell, and without a U another choice of orbitals often changes a share by 10 to 60% of itself, and typically moves a centre by 0.1 eV, or by 0.3 for an early metal's d and 0.7 for a metal's p."}, "notes": ["The DFT code projects the states on free atoms' orbitals, made orthogonal by Löwdin's method, and our own script averages over energy, so counts and shares are approximate.", "A shell's centre is the mean energy of the middle 80% of its filled states, over all its element's atoms, and its marks are the means around their 10% and 90% points. Its count includes its share of the bonds, so a formally empty shell has one too.", "What a shell has below the lowest energy that is counted, as in the 2s bands of N, O and F, is left out, so its count can be short.", "Energies are from the valence-band top, and states are counted down to −12 eV, or −17 for Pb 6s. A shell may have gaps between its marks, so its centre is a mean and needn't be a level. Weight in a distant band can pull a mark far out, and the centre too.", "The U lowers the filled states of the shell that it acts on and raises the empty ones, so these figures depend on its size.", "In reality the 5f states of U are much changed by spin–orbit coupling and by correlation, which are left out, so their figures are only a rough guide.", "The shares of the highest filled and the lowest empty state are means over any states that are degenerate with them. Those within 0.3 eV can differ, since a flatter band nearby can outweigh that state.", "The rest of the states lies in shells that aren't named, such as most elements' outer s, or in no orbital, as between the atoms. Most metals' empty p shells aren't projected on, so their neighbours' counts and shares take in part of that weight.", "The d shell of U is wide enough to take in part of the neighbours' states, so its weight in the filled states can be too high.", "These states are calculated without spin–orbit coupling, which would split Pb 6p.", "The remaining notes are on the crystal's structure and ground state.", "The ground state's moments on uranium are the spins alone, without the orbital moments that spin–orbit coupling brings. The real moments on uranium, and their order, may be quite different, or they may vanish.", "Without spin–orbit coupling, the gap in r²SCAN+U of a compound of Pb, Bi or Po can be far wider than the real one, as it is in PbTe and Bi₂Te₃.", "With spin–orbit coupling a gap in r²SCAN+U is usually too narrow, so it needn't be nearer the real one than the gap without.", "r²SCAN+U can choose the wrong magnetic order, or give one to a crystal that really has none."], "caution": "The crystal's structure or ground state is in some doubt; see the notes after the results.", "values": {"filled_shells": {"Pb 6s": {"electrons_per_atom": 1.9, "centre_eV": -6.16, "lower_mark_eV": -8.4, "upper_mark_eV": -2.4}, "Pb 6p": {"electrons_per_atom": 0.6, "centre_eV": -5.37, "lower_mark_eV": -6.0, "upper_mark_eV": -4.2}, "U 6d": {"electrons_per_atom": 1.1, "centre_eV": -5.65, "lower_mark_eV": -6.6, "upper_mark_eV": -4.6}, "U 5f": {"electrons_per_atom": 2.6, "centre_eV": -1.11, "lower_mark_eV": -4.9, "upper_mark_eV": -0.1}, "F 2p": {"electrons_per_atom": 5.5, "centre_eV": -4.57, "lower_mark_eV": -6.0, "upper_mark_eV": -3.4}}, "shares_within_0.3_eV_of_the_valence_band_top_percent": {"U 5f": 90, "F 2p": 8, "Pb 6p": 1, "the rest": 1}, "shares_within_0.3_eV_of_the_conduction_band_bottom_percent": {"U 5f": 94, "F 2p": 4, "the rest": 1}, "shares_of_the_highest_filled_state_percent": {"U 5f": 81, "F 2p": 15, "Pb 6s": 3, "the rest": 1}, "shares_of_the_lowest_empty_state_percent": {"U 5f": 95, "F 2p": 3, "Pb 6p": 1, "the rest": 1}, "other_spins_edge_below_the_valence_band_top_eV": 2.13, "other_spins_edge_above_the_conduction_band_bottom_eV": 1.12, "top_and_bottom_have_opposite_spins": false}, "structure": {"cell": {"a": 5.977, "c": 11.148}, "sites": [["Pb", "4d", 0, 0.5, 0.25], ["U", "2a", 0, 0, 0], ["F", "16m", 0.2183, 0.2183, 0.123]], "relaxed_in": "r²SCAN+U (U = 1 eV on uranium)", "starting_structure": "a calculated one, made by putting other elements into a structure from the Materials Project or the Crystallography Open Database and relaxing it with the learned potential PET-OMat"}, "ground_state": {"method": "r²SCAN+U", "program": "dft", "energy_above_hull_meV_per_atom": 60, "magnetic_order": "ferromagnetic", "kind_of_order_is_decided_in_this_method": false}, "notes_on_the_results": {"notes": ["The remaining notes are on the crystal's structure and ground state.", "The crystal lies 60 meV per atom above another structure of this formula, one from Alexandria in space group C2/m.", "The magnetic order is undecided, since the lowest states are too close to rank with confidence.", "The gap depends on the order: in r²SCAN+U and on the same k-points, another state, with opposed spins and no net moment, has a gap that is 0.13 eV wider.", "An order of the f orbitals strains the crystal by up to 1.1% and shifts atoms by up to 0.03 Å, which is averaged out in the structure that is given.", "The electrons with a U may settle in several states, and this is the lowest that a search found in this cell. An order of f orbitals can distort a crystal far more here than it really does."]}, "run_times": {"this_property": ["r²SCAN+U single point with density of states (11 atoms, 5×5×5 k-mesh, 11×11×11 k-mesh for the density of states, spin-polarised): 78 s on 16 vCPUs (Intel Xeon)."]}}